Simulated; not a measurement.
{"film": "Mo", "face": "Mo(110)", "precursor": "Mo(acac)3", "co_reactants": ["O2", "CH3OH"], "abbreviations": {"Hacac": "acetylacetone (enol), C5H8O2", "acac": "acetylacetonate, C5H7O2"}, "about": "A calculated cycle of thermal atomic layer deposition (ALD), in growth on one face of the film itself, so it says nothing of nucleation on another material. Its values are calculated, and use a measurement only where they say so. The precursor and the process may never have been tried, and volatility wasn't calculated. * marks an adsorbed species, (g) a gas and (s) a solid. Formulas show which atoms are joined, and no multiple bonds.", "caveat": "In rev-vdW-DF2's tests of this slab with Cl, CO and an adatom, a finer k-mesh than the energies' moved an energy of adsorption by up to 0.03 eV (1.5%), a wider cell (where the site was the same) by 0.02 eV (0.8%), and more held layers by 0.02 eV (0.9%), where the percentages are of those energies' mean size.", "series": ["Thermal ALD on Mo(110) with O2 and then CH3OH, in which the metal's precursor changes", "Thermal ALD on Mo(110) from Mo(acac)3, in which the co-reactant changes", "Thermal ALD from Mo(acac)3 and O2 and then CH3OH, in which the film or its face changes"], "conditions": "Mo(acac)3 at 10 Pa for 2 s, then O2 at 100 Pa for 10 s, then CH3OH at 100 Pa for 10 s, each followed by 5 s in vacuum.", "method": {"slab": "The slab was cut from the crystal at rev-vdW-DF2's lattice (a = 3.149 Å), and is 6.7 Å thick, with its lowest 50% of atoms held.", "dft": "Plane-wave PAW DFT in our DFT code. Each adsorbed fragment and each step was calculated alone on a slab about 11 to 14 Å wide. Learned potentials proposed poses and paths, and rev-vdW-DF2 gave the structures and the adsorbates' harmonic vibrations. r²SCAN+rVV10, optB88-vdW and RPBE are single points on those. optB88-vdW is close kin to rev-vdW-DF2, so their agreement shows little. RPBE has no dispersion, and can leave a molecule unbound on those structures, which acts as a false barrier to its landing, so its kinetics means little for bulky precursors.", "network": "The steps were listed by rule: the loss of each ligand, the scissions of small fragments, chosen transfers of H and of ligands, and the ways to volatile products. A step outside that list may be faster. A metal complex or silane that any of our cycles doses is taken only in the pose in which it lands, even where a step makes it on the face. Some have a form that is lower by 0.2 to about 2 eV, so such a step can be far too slow. A larger ligand breaks down only by the one or two routes that a rough search with the learned potential PET-MAD found easiest, and takes H in one order. That choice matters: for one Ru precursor, adding other cycles' carbon fragments cut the growth 7 to 600 times, and the precursor's own deposition thousands of times.", "rates": "Harmonic transition-state theory, on the adsorbates' own modes less a saddle's lowest, with those under 50 cm⁻¹ raised to that, and ideal gases with their full entropy. There's no tunnelling, and equivalent paths count once. Diffusion and a molecule's landing in its adsorbed state are assumed to have no barrier. An atom joins or leaves a solid, with no barrier, as a bare adatom. On a flat face a lone one usually lies well above the solid, so the last ligand may leave more easily at a real step or island. A metal atom can also do so with one of the face's O, as at a kink, and in a further run with one halogen. Either can give etching, which may or may not be real. Where DFT's layers of a compound film's own elements, or of Al or Zn, gather into islands, atoms also pass straight between those and the solids, which can speed etching as well as growth, though a step's values are a lone adatom's. Other atoms first have to leave theirs.", "simulation": "Our own mean-field rate equations, with 15 sites a nm² and nothing fitted to measurements, ran from the clean face for up to 100 cycles. Residues can go on building up for thousands, so even a growth that isn't marked as still changing may later fall, or stop. By-products never return, one with a metal, Si or B but no C or H leaves no faster than its vapour pressure in that functional allows (where it isn't also a reactant, and the calculated solids and 100 Pa of O2 can make it up; RPBE's is often many powers of ten above the others', and can give false etching), and the face keeps its structure. In a cycle, residues stay on top and block the face, and a solid that their chemical potentials favour is only noted. The precursor was also run by itself, on the steps that all its cycles on this face share, and once more with its metal's carbides, nitrides, oxides and phosphides free to grow and one atomic layer of the film within reach. Any carbon of its own can also become graphite, with no barrier, in a third such run, and in no other. In those three its own O, and its N except on a nitride, are crowded as its other fragments are. No other solid has a surface of its own, so the model can miss the growth of an oxide that ends a real window. The cycles ended sooner only where they repeated exactly, or were very slow to integrate. Any others are marked as still changing if their deposit varied by over 5% plus 0.005 atoms a nm² in the last 30, unless they swing. A swing's mean can depend on the time steps. Bare foreign adatoms that are under 1e-20 a site name no solid, unless the face also holds islands of them, or bare carbon chains.", "crowding": "A fragment's binding weakens as in DFT's layers of it, or of one with the same two or more atoms other than H, and steeply beyond the densest, which a small cell can make too sharp for a large ligand. Any other, and NH3, is raised by the layer's spreading pressure times its van der Waals footprint, and if it's volatile by at most its binding. Any attraction in DFT's layers is left out, unless single atoms gather into islands. A gas with a calculated vapour pressure counts as volatile above 1e-4 Pa, a sharp switch that can itself start or stop the growth. Only this cycle's own layers lend their curves, so another cycle on this face may crowd the same fragment differently. A molecule that may lie on top of the layer takes almost no room, so one that evaporates slowly can pile up past a layer. A metal complex's saddle is raised as its reactants are, and any other by the mean of its two sides. There are no hydrogen bonds between unlike species, so NH3 and H2O are hindered too much. In 5678 of our rev-vdW-DF2 calculations of a fragment or a saddle in a layer of another, made after this rule was chosen, the mean rise was 0.52 eV, and 0.80 eV by this rule, whose mean error was 0.50 eV (77% of the rises' mean size). 40% of those layers were of O, CO, Cl or F, and 75% on pure metals. A full layer can jam, since a step's products need their whole size in it, which can give a false lack of growth. Growth can be very sensitive to those sizes: making one residue 7% smaller cut one cycle's a hundredfold, and giving fragments that differ only in H their own sizes, in place of one, moved some onsets by over 200 K, in several functionals alike. The model also assumes that H crowds only H, that bare metal atoms crowd only each other, that a co-reactant's own O, N, halogen, Si, B, Al or Zn species crowd only each other (but for O beside a halide or oxide precursor), and that all the rest crowd each other. In DFT's layers those groups do crowd each other. The assumption stands in for a real layer's defects and for reactions on top of it, so the groups' amounts can add up to more than a real face holds. One further run has a single group. Where a layer was calculated in two cells, and its lone fragment binds more strongly in the wider one than in the narrower, that gain is left out, as is any smaller repulsion."}, "checks_against_measurements": ["This model missed our pass mark against published processes (70% of each outcome right, and temperatures within 50 K, better than guessing their median and 75% in order). So did an earlier version, whose cases guided its changes. It ran at its own doses, on flat faces, and is fitted to no case, but wasn't built blind to any. Growth counted, self-limited or not, at any temperature that the paper tried, unless one foreign solid stayed favoured. The figures are rev-vdW-DF2's. Its new cases are too few for a pass. Of 6 processes that grew the metal, it grew it in 3, but all of those are just old cases with one more dose. In 6 that grew an oxide or a nitride, it grew no metal, but nothing else either. For 7 precursors, its temperatures of decomposition were a mean 219 K from the published ones (42% of the absolute temperature; +162 K with its sign), or 120 K (23%; +40 K) if their carbon can become graphite, against 85 K for guessing their median. Many of the published ones are only upper bounds, and one is disputed. On the old cases, which are no test of the changes, it grew the metal in 19 of the 24 that did (RPBE in 4, and rev-vdW-DF2 in 2 if every adsorbate crowds every other), and wrongly in 3 of the 11 that didn't. It was off by 78 K (16%; +58 K) in 18 lowest reported temperatures of growth, against 47 K for guessing, and by 267 K (50%; +255 K) in 8 of decomposition, or 126 K (24%; +37 K) with graphite, against 86 K. Temperatures outside 50 to 650 °C count as those ends, and without graphite 9 of the 15 precursors didn't decompose below 650 °C. Most of the processes that grew the metal burn the ligands of Ru, Rh or Ir, and none confirms the model's growth from a chloride, or of a silicide or an aluminide.", "Against the tabulated enthalpies of 26 whole reactions of 12 precursors (halides, carbonyls and RuO₄), for each molecule of precursor, the mean absolute error was 1.57 eV (47% of the mean size) in rev-vdW-DF2, 1.59 (47%) in r²SCAN+rVV10, 1.94 (57%) in optB88-vdW and 1.76 (52%) in RPBE. Every one was too far uphill in every method, so the methods' spread doesn't show this error. VASP repeated three of them in all but RPBE, and was a further 0.05 to 0.36 eV uphill (2% to 13% of the error). In rev-vdW-DF2, 93 differences between them of over 0.3 eV (5.1 on average) were 15% off, and 95% had the right sign. So rev-vdW-DF2 missed our pass mark (0.5 eV and 15%). For 3 that burn two precursors' ligands, the mean absolute error was 5.53 eV (8.9% of the mean size) in rev-vdW-DF2, 4.46 (7.1%) in r²SCAN+rVV10, 5.67 (9.1%) in optB88-vdW and 4.88 (7.8%) in RPBE. So rev-vdW-DF2 missed our pass mark (the same).", "Against 15 barriers of small molecules on Ru, Rh, Ir and NiAl, derived from measurements (three are those of functionals that match molecular beams, one of them RPBE), the mean absolute error was 0.41 eV (46% of the mean size) in rev-vdW-DF2, 0.50 (55%) in r²SCAN+rVV10, 0.35 (39%) in optB88-vdW and 0.16 (18%) in RPBE. On average rev-vdW-DF2 put the 7 from the gas 0.56 eV (77%) too low, the 5 splittings on the surface 0.29 eV (31%) too low and the 3 recombinations 0.28 eV (22%) too high. In rev-vdW-DF2, 29 differences between them of over 0.2 eV (0.87 on average) were 58% off, and 86% had the right sign. So rev-vdW-DF2 missed our pass mark (0.2 eV and 25%, with differences under 50% off and 85% right in sign). RPBE met it. Trends between faces are barely tested. No measured case had a halogen, a precursor or a large ligand, or was on Mo or a silicide.", "Against 9 binding energies of H, O and small molecules on Ru, Rh and Ir, derived from measurements, the mean absolute error was 0.33 eV (29% of the mean size) in rev-vdW-DF2, 0.49 (43%) in r²SCAN+rVV10, 0.33 (29%) in optB88-vdW and 0.29 (25%) in RPBE. In rev-vdW-DF2, all of them were too strong. RPBE's error is mostly that of NH₃ and two alkanes, which it binds too weakly or not at all. In rev-vdW-DF2, 7 differences between them of over 0.2 eV (0.61 on average) were 25% off, and 100% had the right sign. So rev-vdW-DF2 missed our pass mark (0.2 eV and 25%, with differences under 50% off and 85% right in sign). Trends between faces are barely tested. No measured case had a halogen, a precursor or a large ligand, or was on Mo or a compound."], "this_network": {"fragments": 92, "steps": {"with a saddle": 163, "with no saddle on their lowest proposed path": 1, "with an estimated top": 8}, "layers": 11}, "how_steps_are_given": "Each functional's list is the reaction energy and the barrier (electronic, in eV), and log10 of the rate constant per second at 200, 300 and 400 °C. All are for the bare face, and count from reactants that lie apart, so crowding changes them. A rate is the constant times each reactant's coverage, and a landing's is for one site at its dose's pressure. The bonds and the prefactor are rev-vdW-DF2's, and the prefactor goes with the electronic barrier at 300 °C. The lists of fastest steps rank only scissions, chosen transfers and desorption, and not additions or most other reverse steps, which may be faster.", "cycle": {"simulation": "rev-vdW-DF2's at 450 °C", "outcome": "self-limited growth", "its last cycle's balance for each Mo atom, to two figures, without traces but with side reactions, which an endless supply of gas can make huge": "Mo(acac)3(g) + 15000 CH3OH(g) + 91 O2(g) → Mo(s) + 170 CO2(g) + 0.67 HCHO(g) + 15000 CO(g) + 30000 H2(g)", "route": "One closed route along that cycle's net flows, for one unit of Mo. Others run beside it, so its net reaction needn't be the balance. On balance this route takes up no CH3OH.", "net": {"reaction": "Mo(acac)3(g) + 9/2 O2(g) → Mo(s) + 15 CO(g) + 21/2 H2(g)", "electronic energy, and free energy at 200, 300 and 400 °C with each gas at 1 bar, in eV": {"rev-vdW-DF2": [3.9, -12.69, -15.55, -18.42], "r²SCAN+rVV10": [6.56, -10.04, -12.89, -15.76], "optB88-vdW": [3.16, -13.43, -16.29, -19.15], "RPBE": [1.21, -15.38, -18.24, -21.1]}, "agreement": "The functionals agree on the sign at 300 °C, where they differ by up to 5.35 eV, or 34% of its mean size.", "by_other_methods": {"about": "Enthalpy at 298 K, partly from measurement. The gases and the solid's free atoms are in each method, in Gaussians, with rev-vdW-DF2's vibrations. The atoms condense by their elements' measured enthalpies of sublimation (CRC Handbook, 2000), and a compound forms from its elements in rev-vdW-DF2. It has no spin–orbit coupling, whose lowering of a heavy atom would put deposition further downhill. No rate or simulation uses it. Against the tabulated enthalpies of 12 reductions of gaseous halides and oxides by H₂, the mean absolute error was 0.46 eV (20% of the mean size) in ωB97M-V, 0.55 (23%) in ωB97M(2) and 0.35 (15%) in CCSD(T). So ωB97M-V missed our pass mark (0.5 eV and 15%). On the 26 reactions by which the slabs' methods were checked, the mean absolute error was 0.72 eV (21% of the mean size) in ωB97M-V, 0.85 (25%) in ωB97M(2) and 0.32 (9.4%) in CCSD(T). On the 3 that burn ligands, the mean absolute error was 1.68 eV (2.7% of the mean size) in ωB97M-V, 1.68 (2.7%) in ωB97M(2) and 0.32 (2.1%) in CCSD(T) (on the 1 that gave a value). No scored case had Rh or Ir.", "enthalpy_at_25_°C_eV": {"ωB97M-V": -3.88, "ωB97M(2)": -4.17}}}, "doses": [{"dose": "Mo(acac)3", "sum": "Mo(acac)3(g) → Mo(s) + 6 CO(g) + 21/2 H2(g) + 9 C*", "steps": [{"step": "Mo(acac)3(g) → Mo(acac)3*", "rev-vdW-DF2": [-6.83, 0.0, 3.6, 3.6, 3.5], "r²SCAN+rVV10": [-7.29, 0.0, 3.6, 3.6, 3.5], "optB88-vdW": [-6.5, 0.0, 3.6, 3.6, 3.5], "RPBE": [-1.99, 0.0, 3.6, 3.6, 3.5]}, {"step": "Mo(acac)3* → Mo(CH3C(O)CC(CH3)O)(acac)2* + H*", "rev-vdW-DF2": [-0.32, 0.64, 7.8, 8.9, 9.7], "r²SCAN+rVV10": [-0.18, 0.88, 5.3, 6.8, 7.9], "optB88-vdW": [-0.25, 0.65, 7.8, 8.9, 9.6], "RPBE": [0.04, 0.63, 8.0, 9.0, 9.7], "bonds_at_the_saddle": "C–H 1.50 Å", "log10_prefactor": 14.5}, {"step": "Mo(CH3C(O)CC(CH3)O)(acac)2* → Mo(acac)2* + CH3C(O)CC(CH3)O*", "rev-vdW-DF2": [-1.32, 6.5, 7.7, 8.6], "r²SCAN+rVV10": [-1.39, 0.68, 6.3, 7.6, 8.4], "optB88-vdW": [-1.18, 6.6, 7.8, 8.6], "RPBE": [-1.12, 0.83, 4.7, 6.2, 7.3], "bonds_at_the_saddle": "Mo–O 2.87 Å", "log10_prefactor": 13.5}, {"step": "Mo(acac)2* → Mo(CH3C(O)CC(CH3)O)(acac)* + H*", "rev-vdW-DF2": [-0.6, 1.2, 1.7, 3.7, 5.2], "r²SCAN+rVV10": [-0.6, 1.31, 0.5, 2.8, 4.4], "optB88-vdW": [-0.62, 1.22, 1.4, 3.5, 5.0], "RPBE": [-0.77, 1.02, 3.5, 5.3, 6.5], "bonds_at_the_saddle": "C–H 1.55 Å", "log10_prefactor": 14.3}, {"step": "Mo(CH3C(O)CC(CH3)O)(acac)* → Mo(acac)* + CH3C(O)CC(CH3)O*", "note": "Its top is the highest of several saddles.", "rev-vdW-DF2": [0.39, 1.7, -4.2, -1.1, 1.1], "r²SCAN+rVV10": [0.46, 1.79, -5.2, -1.9, 0.4], "optB88-vdW": [0.27, 1.67, -3.9, -0.9, 1.3], "RPBE": [-0.14, 1.63, -3.4, -0.5, 1.6], "bonds_at_the_saddle": "Mo–O 2.73 Å", "log10_prefactor": 13.8}, {"step": "Mo(acac)* → Mo(CH3C(O)CC(CH3)O)* + H*", "rev-vdW-DF2": [-0.36, 0.57, 8.2, 9.1, 9.8], "r²SCAN+rVV10": [-0.4, 0.6, 8.0, 8.9, 9.6], "optB88-vdW": [-0.37, 0.59, 8.0, 8.9, 9.6], "RPBE": [-0.41, 0.54, 8.5, 9.4, 10.0], "bonds_at_the_saddle": "C–H 1.59 Å", "log10_prefactor": 14.2}, {"step": "Mo(CH3C(O)CC(CH3)O)* → Mo* + CH3C(O)CC(CH3)O*", "rev-vdW-DF2": [-0.32, 0.53, 7.0, 8.0, 8.6], "r²SCAN+rVV10": [-0.32, 0.54, 6.9, 7.9, 8.6], "optB88-vdW": [-0.3, 0.52, 7.1, 8.1, 8.7], "RPBE": [-0.23, 0.62, 6.1, 7.2, 8.0], "bonds_at_the_saddle": "Mo–O 2.61 Å", "log10_prefactor": 12.6}, {"step": "CH3C(O)CC(CH3)O* → CH3C(O)CC(CH2)O* + H*", "times": "3", "rev-vdW-DF2": [-0.19, 0.65, 6.6, 7.6, 8.3], "r²SCAN+rVV10": [-0.31, 0.61, 7.1, 8.0, 8.6], "optB88-vdW": [-0.15, 0.73, 5.9, 7.0, 7.8], "RPBE": [0.01, 0.84, 4.6, 6.0, 6.9], "bonds_at_the_saddle": "C–H 1.45 Å", "log10_prefactor": 13.4}, {"step": "CH3C(O)CC(CH2)O* → CH3C(O)CC(CH)O* + H*", "times": "3", "rev-vdW-DF2": [-0.21, 0.84, 5.2, 6.5, 7.4], "r²SCAN+rVV10": [-0.36, 0.84, 5.3, 6.5, 7.4], "optB88-vdW": [-0.07, 0.99, 3.6, 5.2, 6.3], "RPBE": [0.0, 0.99, 3.6, 5.2, 6.3], "bonds_at_the_saddle": "C–H 1.62 Å", "log10_prefactor": 13.9}, {"step": "CH3C(O)CC(CH)O* → CH2C(O)CC(CH)O* + H*", "times": "3", "rev-vdW-DF2": [0.01, 0.87, 5.1, 6.4, 7.4], "r²SCAN+rVV10": [-0.07, 0.91, 4.7, 6.1, 7.1], "optB88-vdW": [0.07, 0.96, 4.2, 5.7, 6.7], "RPBE": [0.18, 1.0, 3.7, 5.3, 6.4], "bonds_at_the_saddle": "C–H 1.51 Å", "log10_prefactor": 14.1}, {"step": "CH2C(O)CC(CH)O* → CH2C(O)CC(C)O* + H*", "times": "3", "rev-vdW-DF2": [-0.36, 5.1, 6.4, 7.3], "r²SCAN+rVV10": [-0.43, 0.86, 4.4, 5.8, 6.9], "optB88-vdW": [-0.36, 0.82, 4.8, 6.2, 7.1], "RPBE": [-0.34, 0.81, 4.9, 6.3, 7.2], "bonds_at_the_saddle": "C–H 1.52 Å", "log10_prefactor": 13.4}, {"step": "CH2C(O)CC(C)O* → CH2C(C)O* + CCO*", "times": "3", "rev-vdW-DF2": [-0.4, 0.64, 7.0, 8.2, 9.1], "r²SCAN+rVV10": [-0.35, 0.83, 5.0, 6.5, 7.6], "optB88-vdW": [-0.44, 0.59, 7.6, 8.7, 9.5], "RPBE": [-0.71, 0.3, 10.7, 11.2, 11.7], "bonds_at_the_saddle": "C–C 1.93 Å", "log10_prefactor": 13.8}, {"step": "CH2C(C)O* → CHC(C)O* + H*", "times": "3", "rev-vdW-DF2": [0.09, 1.0, 4.0, 5.5, 6.7], "r²SCAN+rVV10": [0.02, 1.05, 3.5, 5.2, 6.3], "optB88-vdW": [0.2, 1.1, 2.9, 4.6, 5.9], "RPBE": [0.22, 1.14, 2.5, 4.4, 5.6], "bonds_at_the_saddle": "C–H 1.67 Å", "log10_prefactor": 14.4}, {"step": "CHC(C)O* → CCO* + CH*", "times": "3", "rev-vdW-DF2": [-0.78, 0.52, 7.9, 8.9, 9.5], "r²SCAN+rVV10": [-0.86, 0.51, 8.0, 8.9, 9.6], "optB88-vdW": [-0.8, 0.52, 7.9, 8.8, 9.5], "RPBE": [-0.98, 0.49, 8.2, 9.1, 9.7], "bonds_at_the_saddle": "C–C 1.98 Å", "log10_prefactor": 13.4}, {"step": "CCO* → CO* + C*", "times": "6", "rev-vdW-DF2": [-0.3, 0.84, 4.9, 6.4, 7.5], "r²SCAN+rVV10": [-0.37, 0.89, 4.4, 6.1, 7.2], "optB88-vdW": [-0.3, 5.4, 6.9, 7.9], "RPBE": [-0.23, 0.64, 7.0, 8.2, 9.1], "bonds_at_the_saddle": "C–C 1.78 Å", "log10_prefactor": 13.9}, {"step": "CO* → CO(g)", "times": "6", "rev-vdW-DF2": [1.97, 1.97, -4.7, -1.1, 1.4], "r²SCAN+rVV10": [2.17, 2.17, -6.7, -2.8, -0.1], "optB88-vdW": [1.91, 1.91, -4.0, -0.5, 1.8], "RPBE": [1.45, 1.45, 0.9, 3.5, 5.3], "log10_prefactor": 16.2}, {"step": "CH* → C* + H*", "times": "3", "rev-vdW-DF2": [-0.01, 1.11, 2.3, 4.2, 5.5], "r²SCAN+rVV10": [-0.03, 1.18, 1.5, 3.5, 4.9], "optB88-vdW": [0.04, 1.17, 1.6, 3.6, 5.0], "RPBE": [0.16, 1.24, 0.9, 3.0, 4.5], "bonds_at_the_saddle": "C–H 1.53 Å", "log10_prefactor": 13.9}, {"step": "2 H* → H2*, with no saddle by assumption", "times": "21/2", "note": "Many starts of H2* fell apart as they relaxed on the learned potential PET-MAD, so the simulation lets it split and rejoin with no saddle, beside any path that has one. DFT didn't test that.", "reaction_energy_eV": {"rev-vdW-DF2": 1.01, "r²SCAN+rVV10": 1.13, "optB88-vdW": 0.99, "RPBE": 0.95}}, {"step": "H2* → H2(g)", "times": "21/2", "rev-vdW-DF2": [0.4, 0.4, 10.5, 11.1, 11.6], "r²SCAN+rVV10": [0.49, 0.49, 9.5, 10.3, 10.9], "optB88-vdW": [0.35, 0.35, 11.0, 11.6, 11.9], "RPBE": [0.21, 0.21, 12.6, 12.8, 13.0], "log10_prefactor": 14.7}, {"step": "Mo* → Mo(s)", "reaction_energy_eV": {"rev-vdW-DF2": -1.12, "r²SCAN+rVV10": -1.18, "optB88-vdW": -1.03, "RPBE": -0.99}}]}, {"dose": "O2", "sum": "9/2 O2(g) + 9 C* → 9 CO(g)", "steps": [{"step": "O2(g) → O2*", "times": "9/2", "rev-vdW-DF2": [-1.65, 0.0, 5.2, 5.1, 5.1], "r²SCAN+rVV10": [-1.42, 0.0, 5.2, 5.1, 5.1], "optB88-vdW": [-1.7, 0.0, 5.2, 5.1, 5.1], "RPBE": [-1.24, 0.0, 5.2, 5.1, 5.1]}, {"step": "O2* → 2 O*, with no saddle by assumption", "times": "9/2", "note": "Many starts of O2* fell apart as they relaxed on the learned potential PET-MAD, so the simulation lets it split and rejoin with no saddle, beside any path that has one. DFT didn't test that.", "reaction_energy_eV": {"rev-vdW-DF2": -6.85, "r²SCAN+rVV10": -7.38, "optB88-vdW": -6.89, "RPBE": -6.29}}, {"step": "C* + O* → CO*", "times": "9", "rev-vdW-DF2": [1.73, 2.56, -13.8, -9.0, -5.7], "r²SCAN+rVV10": [1.88, 2.79, -16.1, -11.0, -7.4], "optB88-vdW": [1.71, 2.54, -13.5, -8.8, -5.5], "RPBE": [1.4, 2.42, -12.3, -7.8, -4.7], "bonds_at_the_saddle": "C–O 1.88 Å", "log10_prefactor": 13.5}, {"step": "CO* → CO(g)", "times": "9", "values": "as above"}]}]}, "competing_reactions": {"fastest_steps_of_each_reactant_and_ligand": {"Mo(acac)3*": [{"step": "Mo(acac)3* → Mo(CH3C(O)CC(CH3)O)(acac)2* + H*", "values": "as above"}, {"step": "Mo(acac)3* → Mo(acac)2* + acac*", "rev-vdW-DF2": [-1.11, 1.02, 2.2, 4.1, 5.5], "r²SCAN+rVV10": [-1.04, 1.27, -0.5, 1.9, 3.6], "optB88-vdW": [-0.97, 0.94, 3.1, 4.8, 6.1], "RPBE": [-0.5, 1.58, -3.8, -0.8, 1.3], "bonds_at_the_saddle": "Mo–C 3.53 Å", "log10_prefactor": 13.1}, {"step": "Mo(acac)3* + O* → Mo(CH3C(O)CC(CH3)O)(acac)2* + OH*", "rev-vdW-DF2": [0.8, 1.73, -4.7, -1.7, 0.4], "r²SCAN+rVV10": [0.98, 1.79, -5.5, -2.3, -0.1], "optB88-vdW": [0.86, 1.77, -5.2, -2.1, 0.1], "RPBE": [1.15, 1.8, -5.5, -2.4, -0.1], "bonds_at_the_saddle": "C–H 1.63 Å, H–O 1.10 Å", "log10_prefactor": 13.5}, {"step": "Mo(acac)3* → Mo(acac)3(g)", "rev-vdW-DF2": [6.83, 6.83, -50.3, -37.2, -28.1], "r²SCAN+rVV10": [7.29, 7.29, -55.1, -41.2, -31.5], "optB88-vdW": [6.5, 6.5, -46.8, -34.3, -25.7], "RPBE": [1.99, 1.99, 1.3, 5.4, 8.1], "log10_prefactor": 22.8}], "O2*": [{"step": "O2* → 2 O*", "rev-vdW-DF2": [-6.85, 0.08, 11.6, 11.7, 11.8], "r²SCAN+rVV10": [-7.38, 0.05, 11.9, 12.0, 12.1], "optB88-vdW": [-6.89, 0.08, 11.6, 11.8, 11.9], "RPBE": [-6.29, 0.14, 11.0, 11.2, 11.4], "bonds_at_the_saddle": "O–O 1.30 Å", "log10_prefactor": 12.4}, {"step": "O2* → O2(g)", "rev-vdW-DF2": [1.65, 1.65, -1.2, 1.7, 3.7], "r²SCAN+rVV10": [1.42, 1.42, 1.2, 3.7, 5.4], "optB88-vdW": [1.7, 1.7, -1.8, 1.2, 3.3], "RPBE": [1.24, 1.24, 3.1, 5.3, 6.8], "log10_prefactor": 16.2}], "CH3OH*": [{"step": "CH3OH* → CH3O* + H*", "rev-vdW-DF2": [-1.57, 0.25, 11.6, 11.7, 11.9], "r²SCAN+rVV10": [-1.69, 0.25, 11.5, 11.7, 11.8], "optB88-vdW": [-1.58, 0.28, 11.2, 11.4, 11.6], "RPBE": [-1.29, 0.41, 9.8, 10.3, 10.6], "bonds_at_the_saddle": "O–H 1.18 Å", "log10_prefactor": 13.9}, {"step": "acac* + CH3OH* → Hacac* + CH3O*", "rev-vdW-DF2": [-0.34, 0.16, 10.7, 10.8, 10.8], "r²SCAN+rVV10": [-0.41, 0.16, 10.6, 10.7, 10.8], "optB88-vdW": [-0.23, 0.17, 10.5, 10.7, 10.7], "RPBE": [-0.03, 0.44, 7.7, 8.3, 8.7], "bonds_at_the_saddle": "O–H 1.47 Å, O–H 1.08 Å", "log10_prefactor": 12.2}, {"step": "CH3OH* → CH3OH(g)", "rev-vdW-DF2": [0.84, 0.84, 7.7, 9.1, 10.0], "r²SCAN+rVV10": [0.96, 0.96, 6.4, 8.0, 9.1], "optB88-vdW": [0.87, 0.87, 7.4, 8.8, 9.8], "RPBE": [0.27, 0.27, 13.0, 13.1, 13.1], "log10_prefactor": 16.5}], "acac*": [{"step": "acac* + CH3OH* → Hacac* + CH3O*", "values": "as above"}, {"step": "acac* → CH3CCHC(CH3)O* + O*", "rev-vdW-DF2": [-1.75, 0.35, 10.2, 10.7, 11.1], "r²SCAN+rVV10": [-1.87, 0.32, 10.5, 11.0, 11.3], "optB88-vdW": [-1.69, 0.42, 9.4, 10.1, 10.6], "RPBE": [-1.67, 0.46, 9.0, 9.7, 10.2], "bonds_at_the_saddle": "C–O 1.85 Å", "log10_prefactor": 13.8}, {"step": "acac* → CH3C(O)CC(CH3)O* + H*", "rev-vdW-DF2": [-0.52, 0.48, 9.3, 10.0, 10.5], "r²SCAN+rVV10": [-0.54, 0.42, 10.0, 10.6, 11.0], "optB88-vdW": [-0.47, 0.6, 8.1, 9.0, 9.6], "RPBE": [-0.58, 0.58, 8.3, 9.2, 9.8], "bonds_at_the_saddle": "C–H 1.56 Å", "log10_prefactor": 14.3}]}, "the_precursor_alone": {"about": "One dose and purge of the precursor on the clean face at 400 °C, in rev-vdW-DF2's simulation.", "gases_given_off_less_taken_up_per_nm2": {"H2(g)": 7.1, "Mo(acac)3(g)": -0.76, "CH3CCC(CH3)O(g)": 0.29, "CO(g)": 0.007}, "left_on_each_nm2": {"C2*": 4.6, "O*": 4.3, "C*": 0.71}, "doubt": "For its gases to leave at 400 °C, the model's crowding has to weaken their binding: CH3CCC(CH3)O's by at least 2.1 eV. On a real face they may stay, or react in another way.", "one_of_its_routes": "Mo(acac)3(g) → Mo(s) + 21/2 H2(g) + 15/2 C2* + 6 O*", "steps": [{"step": "Mo(acac)3(g) → Mo(acac)3*", "values": "as above"}, {"step": "Mo(acac)3* → Mo(CH3C(O)CC(CH3)O)(acac)2* + H*", "values": "as above"}, {"step": "Mo(CH3C(O)CC(CH3)O)(acac)2* → Mo(acac)2* + CH3C(O)CC(CH3)O*", "values": "as above"}, {"step": "Mo(acac)2* → Mo(CH3C(O)CC(CH3)O)(acac)* + H*", "values": "as above"}, {"step": "Mo(CH3C(O)CC(CH3)O)(acac)* → Mo(acac)* + CH3C(O)CC(CH3)O*", "values": "as above"}, {"step": "Mo(acac)* → Mo(CH3C(O)CC(CH3)O)* + H*", "values": "as above"}, {"step": "Mo(CH3C(O)CC(CH3)O)* → Mo* + CH3C(O)CC(CH3)O*", "values": "as above"}, {"step": "CH3C(O)CC(CH3)O* → CH3CCC(CH3)O* + O*", "times": "3", "rev-vdW-DF2": [-1.7, 0.3, 9.8, 10.3, 10.7], "r²SCAN+rVV10": [-1.89, 0.22, 10.7, 11.1, 11.3], "optB88-vdW": [-1.67, 0.32, 9.7, 10.2, 10.6], "RPBE": [-1.64, 0.47, 8.0, 8.9, 9.4], "bonds_at_the_saddle": "C–O 1.88 Å", "log10_prefactor": 13.0}, {"step": "CH3CCC(CH3)O* → CH3CCCCH3* + O*", "times": "3", "rev-vdW-DF2": [-1.42, 0.23, 10.9, 11.2, 11.5], "r²SCAN+rVV10": [-1.5, 0.27, 10.5, 11.0, 11.3], "optB88-vdW": [-1.4, 0.22, 11.0, 11.3, 11.6], "RPBE": [-1.36, 0.24, 10.8, 11.2, 11.5], "bonds_at_the_saddle": "C–O 1.80 Å", "log10_prefactor": 13.3}, {"step": "CH3CCCCH3* → CH3CCCCH2* + H*", "times": "3", "rev-vdW-DF2": [-0.1, 0.6, 7.8, 8.7, 9.3], "r²SCAN+rVV10": [-0.15, 0.62, 7.5, 8.5, 9.1], "optB88-vdW": [-0.08, 0.67, 7.0, 8.0, 8.8], "RPBE": [-0.01, 0.68, 6.9, 8.0, 8.7], "bonds_at_the_saddle": "C–H 1.60 Å", "log10_prefactor": 13.9}, {"step": "CH3CCCCH2* → CH3CCCCH* + H*", "times": "3", "rev-vdW-DF2": [-0.72, 0.41, 9.8, 10.4, 10.7], "r²SCAN+rVV10": [-0.86, 0.34, 10.6, 11.0, 11.2], "optB88-vdW": [-0.63, 0.53, 8.5, 9.3, 9.8], "RPBE": [-0.56, 0.56, 8.2, 9.0, 9.6], "bonds_at_the_saddle": "C–H 1.46 Å", "log10_prefactor": 13.9}, {"step": "CH3CCCCH* → CH2CCCCH* + H*", "times": "3", "rev-vdW-DF2": [0.05, 0.62, 7.6, 8.5, 9.2], "r²SCAN+rVV10": [0.02, 0.64, 7.3, 8.3, 9.0], "optB88-vdW": [0.07, 0.69, 6.9, 7.9, 8.7], "RPBE": [0.15, 0.73, 6.5, 7.6, 8.4], "bonds_at_the_saddle": "C–H 1.58 Å", "log10_prefactor": 14.0}, {"step": "CH2CCCCH* → CHCCCCH* + H*", "times": "3", "rev-vdW-DF2": [-0.5, 0.52, 8.6, 9.3, 9.8], "r²SCAN+rVV10": [-0.64, 0.45, 9.3, 9.9, 10.3], "optB88-vdW": [-0.39, 0.67, 7.0, 8.0, 8.7], "RPBE": [-0.34, 0.69, 6.8, 7.8, 8.5], "bonds_at_the_saddle": "C–H 1.46 Å", "log10_prefactor": 13.8}, {"step": "CHCCCCH* → CHCCC* + CH*", "times": "3", "rev-vdW-DF2": [-0.7, 0.53, 8.0, 9.0, 9.6], "r²SCAN+rVV10": [-0.81, 0.53, 8.1, 9.0, 9.7], "optB88-vdW": [-0.76, 0.51, 8.2, 9.1, 9.7], "RPBE": [-0.75, 0.52, 8.1, 9.0, 9.7], "bonds_at_the_saddle": "C–C 1.97 Å", "log10_prefactor": 13.6}, {"step": "CHCCC* → CHC* + C2*", "times": "3", "rev-vdW-DF2": [-0.93, 0.56, 7.3, 8.3, 9.0], "r²SCAN+rVV10": [-1.02, 0.61, 6.8, 7.9, 8.7], "optB88-vdW": [-0.99, 0.56, 7.4, 8.4, 9.1], "RPBE": [-0.98, 0.57, 7.2, 8.2, 9.0], "bonds_at_the_saddle": "C–C 1.91 Å", "log10_prefactor": 13.3}, {"step": "CHC* → C2* + H*", "times": "3", "rev-vdW-DF2": [-0.15, 1.0, 3.8, 5.5, 6.6], "r²SCAN+rVV10": [-0.21, 1.02, 3.6, 5.3, 6.5], "optB88-vdW": [-0.14, 1.05, 3.3, 5.1, 6.3], "RPBE": [-0.1, 1.05, 3.3, 5.0, 6.3], "bonds_at_the_saddle": "C–H 1.39 Å", "log10_prefactor": 14.3}, {"step": "CH* → C* + H*", "times": "3", "values": "as above"}, {"step": "2 C* → C2*", "times": "3/2", "rev-vdW-DF2": [-0.13, 1.65, -4.3, -1.3, 0.9], "r²SCAN+rVV10": [-0.1, 1.72, -5.0, -1.9, 0.4], "optB88-vdW": [-0.21, 1.57, -3.5, -0.6, 1.4], "RPBE": [-0.35, 1.39, -1.5, 1.1, 2.8], "bonds_at_the_saddle": "C–C 2.06 Å", "log10_prefactor": 13.2}, {"step": "2 H* → H2*, with no saddle by assumption", "times": "21/2", "values": "as above"}, {"step": "H2* → H2(g)", "times": "21/2", "values": "as above"}, {"step": "Mo* → Mo(s)", "values": "as above"}]}, "by_thermodynamics": {"about": "Each reactant's most favourable overall reaction by itself or with the film, whatever its rate, among the calculated solids and this network's gases, by rev-vdW-DF2's free energy at 300 °C.", "Mo(acac)3": {"reaction": "32 Mo(s) + Mo(acac)3(g) → 15 Mo2C(s) + 3 MoO2(s) + 21/2 H2(g)", "electronic energy, and free energy at 200, 300 and 400 °C with each gas at 1 bar, in eV": {"rev-vdW-DF2": [-12.75, -20.01, -20.94, -21.92], "r²SCAN+rVV10": [-10.94, -18.2, -19.13, -20.11], "optB88-vdW": [-12.51, -19.76, -20.69, -21.67], "RPBE": [-6.41, -13.66, -14.59, -15.57]}, "agreement": "The functionals agree on the sign at 300 °C, where they differ by up to 6.35 eV, or 34% of its mean size."}, "O2": {"reaction": "Mo(s) + O2(g) → MoO2(s)", "electronic energy, and free energy at 200, 300 and 400 °C with each gas at 1 bar, in eV": {"rev-vdW-DF2": [-6.27, -5.32, -5.13, -4.94], "r²SCAN+rVV10": [-6.48, -5.53, -5.34, -5.15], "optB88-vdW": [-6.56, -5.61, -5.42, -5.23], "RPBE": [-5.19, -4.23, -4.04, -3.86]}, "agreement": "The functionals agree on the sign at 300 °C, where they differ by up to 1.38 eV, or 28% of its mean size."}, "CH3OH": {"reaction": "5/2 Mo(s) + CH3OH(g) → Mo2C(s) + 1/2 MoO2(s) + 2 H2(g)", "electronic energy, and free energy at 200, 300 and 400 °C with each gas at 1 bar, in eV": {"rev-vdW-DF2": [-1.41, -2.13, -2.19, -2.26], "r²SCAN+rVV10": [-1.32, -2.03, -2.09, -2.16], "optB88-vdW": [-1.53, -2.25, -2.31, -2.38], "RPBE": [-0.63, -1.35, -1.41, -1.48]}, "agreement": "The functionals agree on the sign at 300 °C, where they differ by up to 0.90 eV, or 45% of its mean size."}}, "decomposition_in_the_gas": {"method": "Single points in Gaussian bases in our DFT code, on PBE0-D3(BJ) structures, for the single steps that a search with the learned potential OrbMol-v2 found likeliest. Saddles have transition-state theory's rates, and bonds that break without one a ceiling, from rejoining at every collision. The rates are for 10 Pa of the vapour in 100 Pa of N2, and are forward ones alone, so less is lost where the products rejoin. Surfaces, chains and routes of several steps aren't counted, and can be far faster. Against 5 measured rates of silanes' and aluminium alkyls' eliminations at high pressure, the rates were off by a mean factor of 18.1 in ωB97M-V, 19.8 in PBE0-D3(BJ) and 86.0 in r²SCAN-D4. As free-energy barriers, in ωB97M-V, 8 differences between them of over 0.2 eV (0.68 on average) were 29% off, and 100% had the right sign. So ωB97M-V missed our pass mark (tenfold, with differences under 50% off and 85% right in sign). No transition metal's rate was checked, nor the slowing at low pressure. These rates aren't in the simulation.", "Mo(acac)3": {"fastest_at_400_°C": "Mo(acac)3 → Mo(acac)2(CH3) + CH3C(O)CHCO", "log10 of a ceiling on the calculated channels' forward rate per second at 200, 300 and 400 °C": {"ωB97M-V": [-15.9, -10.6, -6.9], "PBE0-D3(BJ)": [-15.1, -9.9, -6.3], "r²SCAN-D4": [-12.6, -7.8, -4.5], "ωB97M(2)": [-15.6, -10.4, -6.7]}}, "O2": {"fastest_at_400_°C": "O2 → 2 O", "log10 of a ceiling on the calculated channels' forward rate per second at 200, 300 and 400 °C": {"ωB97M-V": [-48.3, -38.7, -32.0], "PBE0-D3(BJ)": [-49.1, -39.4, -32.5], "r²SCAN-D4": [-51.4, -41.2, -34.1], "ωB97M(2)": [-47.9, -38.4, -31.7], "CCSD(T)": [-45.8, -36.6, -30.2]}}, "CH3OH": {"fastest_at_400_°C": "CH3OH → CH3 + OH", "log10 of a ceiling on the calculated channels' forward rate per second at 200, 300 and 400 °C": {"ωB97M-V": [-27.2, -20.1, -15.0], "PBE0-D3(BJ)": [-26.3, -19.3, -14.4], "r²SCAN-D4": [-24.5, -17.9, -13.2], "ωB97M(2)": [-27.5, -20.3, -15.2], "CCSD(T)": [-26.8, -19.7, -14.8]}}}}, "simulated_growth": {"about": "Simulated every 25 °C. Growth is the metal's atoms a nm² in the last cycle, and counts from 0.15. It's unlimited, as in chemical vapour deposition, if it's over 30 or if a dose of the precursor by itself still deposits over a quarter as much after 200 to 1,900 s of it, on the shared steps, which lack any traps or routes that this cycle's add. That deposit may then still be changing, by tenfold or more. What one reactant deposits otherwise is named at about that share, and etching is a net loss of the metal. Such rates assume an endless supply of gas. Self-limited growth needn't be saturated, since the cycle may clear the residues that stop a reactant by itself. A window is where growth is self-limited, the metal's share of the deposit is within 9 at.% of the film's, the precursor doesn't go on depositing with its residues, and no foreign solid is named. One is named only if it's favoured at the end of every dose (in unlimited growth, of the precursor's), among the elements and the incomplete set of compounds, nearly all binary, that were calculated. The face also has to hold over one atom a nm² of each of its foreign elements, even if only in whole ligands, so a solid may be favoured within a window too. Of several, the one that gains most for each of its atoms is named, though another may be more stable. All four functionals put every checked deposition from a halide, a carbonyl or RuO4 too far uphill, by about half of its enthalpy's mean size, so a lack of growth, or etching, may be false even where they agree.", "doubt": "As the precursor lands, a ligand already lets go of much of its hold on the metal, so its binding includes that, and its first barriers aren't those of the whole molecule. Whether a search finds such a form is partly chance, and can make similar precursors' binding differ by over 2 eV. The precursor's carbon has no sink in the model's main runs, so any that stays shuts the face, and limits the growth by assumption. A lack of deposition by the precursor alone, or a window's upper end, is therefore no sign that it's stable. In the other limit, if its carbon can also become graphite with no barrier, which may be too easy, the precursor alone first goes on depositing at 625 °C in rev-vdW-DF2. Only bare C atoms and chains become graphite, so any other fragments can jam the face, and delay that by over 100 K. Near or below the simulated amounts of O*, DFT's layers rebuild the face or react, so their saturation is unsure, and a real face may go on reacting.", "rev-vdW-DF2": {"outcomes": {"50 to 200 °C": "no growth of Mo, with solid MoO2 favoured", "225 to 425 °C": "no growth of Mo", "450 to 650 °C": "self-limited growth"}, "°C": [100, 150, 200, 250, 300, 350, 400], "Mo in a cycle": [0, 0, 0, 0.019, 0.085, 0.11, 0.14], "Mo from the precursor alone, with no sink for its carbon": [0, 0, 0, 0.0084, 0, 0, 0], "Mo from the precursor alone, if its residues can form solids, and its carbon graphite, with no barrier": [0, 0, 0, 0.017, 0, 0, 0], "C left in broken ligands by its first dose": [4.2, 7.9, 8.8, 10, 10], "at_400_°C_where_the_cycles_give_no_growth": {"left_on_each_nm2": {"C2*": 5.5, "C*": 1.6}}}, "r²SCAN+rVV10": {"outcomes": {"50 to 225 °C": "no growth of Mo, with solid MoO2 favoured", "250 °C": "no growth of Mo", "275 to 325 °C": "no growth of Mo, with solid MoO2 favoured", "350 to 525 °C": "no growth of Mo", "550 to 650 °C": "self-limited growth"}, "°C": [100, 150, 200, 250, 300, 350, 400], "Mo in a cycle": [0, 0, 0, 0, 0.0092, 0.049, 0.053], "Mo from the precursor alone, with no sink for its carbon": [0, 0, 0, 0, 0, 0, 0], "Mo from the precursor alone, if its residues can form solids, and its carbon graphite, with no barrier": [0, 0, 0, 0, 0.026, 0, 0], "C left in broken ligands by its first dose": [0.059, 3.5, 7.6, 8.1, 9.6, 10], "at_400_°C_where_the_cycles_give_no_growth": {"left_on_each_nm2": {"C2*": 6.3}, "most_limiting_step": "CO* → CO(g), in the dose and purge of CH3OH. Its barrier on the bare face is 2.17 eV. Made ten times faster both ways, it raises the growth a few cycles later from 0.053 to 0.11, the most of 47 tried that pile up no residue. Over the last 20 of 200 more cycles the mean growth is 0.11 with that haste, and 0.053 without."}}, "optB88-vdW": {"outcomes": {"50 to 375 °C": "no growth of Mo, with solid MoO2 favoured", "400 to 450 °C": "no growth of Mo", "475 to 650 °C": "self-limited growth"}, "°C": [100, 150, 200, 250, 300, 350, 400], "Mo in a cycle": [0, 0, 0, 0.016, 0.082, 0.093, 0.11], "Mo from the precursor alone, with no sink for its carbon": [0, 0, 0, 0.0089, 0, 0, 0], "Mo from the precursor alone, if its residues can form solids, and its carbon graphite, with no barrier": [0, 0, 0, 0.023, 0, 0, 0], "C left in broken ligands by its first dose": [4.0, 7.2, 7.9, 9.2, 10, 10], "at_400_°C_where_the_cycles_give_no_growth": {"left_on_each_nm2": {"C2*": 5.2, "C*": 1.9}, "most_limiting_step": "CO* → CO(g), in the dose and purge of CH3OH. Its barrier on the bare face is 1.91 eV. Made ten times faster both ways, it raises the growth a few cycles later from 0.11 to 0.18, the most of 47 tried that pile up no residue. Over the last 20 of 200 more cycles the mean growth is 0.18 with that haste, and 0.11 without."}}, "RPBE": {"outcomes": {"50 °C": "no growth of Mo, with solid Mo4O11 favoured", "75 °C": "no growth of Mo, with solid MoO2 favoured", "100 to 150 °C": "no growth of Mo, with solid Mo4O11 favoured", "175 °C": "no growth of Mo, with solid MoO2 favoured", "200 to 225 °C": "no growth of Mo", "250 to 650 °C": "self-limited growth"}, "°C": [100, 150, 200, 250, 300, 350, 400], "Mo in a cycle": [0, 0, 0.012, 0.3, 0.39], "Mo from the precursor alone, with no sink for its carbon": [0, 0, 0, 0, 0, 0, 0], "Mo from the precursor alone, if its residues can form solids, and its carbon graphite, with no barrier": [0, 0, 0, 0, 0, 0, 0], "C left in broken ligands by its first dose": [5.3, 5.5], "at_225_°C_where_the_cycles_give_no_growth": {"most_limiting_step": "Mo(CH3C(O)CC(CH3)O)(acac)* → Mo(acac)* + CH3C(O)CC(CH3)O*, in the dose and purge of O2. Its barrier on the bare face is 1.63 eV. Made ten times faster both ways, it raises the growth a few cycles later from 0.086 to 0.17, the most of 41 tried that pile up no residue. Over the last 20 of 200 more cycles the mean growth is 0.17 with that haste, and 0.086 without."}}, "rev-vdW-DF2, if every adsorbate crowds every other": {"50 to 75 °C": "no growth of Mo, with solid MoO2 favoured", "100 to 200 °C": "no growth of Mo, with solid C favoured", "225 to 650 °C": "no growth of Mo, with solid MoO2 favoured"}}, "one_simulated_cycle": {"about": "Cycle 3 of rev-vdW-DF2's simulation at 450 °C, on each nm². Only the largest amounts are given.", "doses": [{"dose": "Mo(acac)3", "gases_given_off_less_taken_up": {"H2(g)": 1.6, "CO(g)": 0.93, "Mo(acac)3(g)": -0.15}, "left_after_its_purge": {"O*": 14, "C2*": 6.1, "C*": 1.6}}, {"dose": "O2", "gases_given_off_less_taken_up": {"O2(g)": -14, "CO2(g)": 13, "CO(g)": 0.31}, "left_after_its_purge": {"O*": 15}}, {"dose": "CH3OH", "gases_given_off_less_taken_up": {"H2(g)": 4600, "CH3OH(g)": -2300, "CO(g)": 2300, "CO2(g)": 14, "HCHO(g)": 0.1}, "left_after_its_purge": {"O*": 14, "C2*": 5.2, "C*": 1.9}}]}, "simulated_window_up_to_400_°C": {"rev-vdW-DF2": "none", "r²SCAN+rVV10": "none", "optB88-vdW": "none", "RPBE": "250 to 400 °C", "agreement": "The functionals disagree on whether there is one.", "rev-vdW-DF2, if every adsorbate crowds every other": "none", "what the precursor's own deposition leaves of each window if its carbon can also become graphite with no barrier": {"RPBE": "250 to 400 °C"}, "solids_within_a_cycle": "At 450 °C rev-vdW-DF2 favours solid MoC after Mo(acac)3, by 0.38 eV an atom; and MoO2 after O2, by 1.47 eV an atom; and MoC after CH3OH, by 0.33 eV an atom. The model keeps such atoms on top, for another dose to remove, so a real film may be less pure, or that solid."}}